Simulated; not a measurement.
{"formula": "Ti2Ta3B6", "space_group": "Cmmm", "property": "plasma frequency and Fermi velocity", "method": {"name": "r²SCAN", "program": "The DFT code and BoltzTraP2 26.3.1", "known_error": "In our tests on 28 metals, its plasma frequencies missed the measured ones by 13% in the median and were mostly too high, most of all in the magnets Fe and FeSn, at 1.7 and 2.6 times the measured."}, "notes": ["BoltzTraP2 interpolated the bands from 818 irreducible k-points. The sums over the Fermi surface are at 300 K, without spin–orbit coupling. The plasma frequency is Drude's, unscreened. All electrons are taken to have one mean free path λ, which isn't calculated. Correlations that make electrons heavier are left out."], "values": {"plasma_frequency_eV": 3.74, "rms_fermi_velocity_1e5_m_per_s": 5.55, "resistivity_times_mean_free_path_1e-16_ohm_m2": 20.4, "lowest_plasma_frequency_eV": 3.12, "highest_plasma_frequency_eV": 4.56, "resistivity_times_mean_free_path_along_best_axis_1e-16_ohm_m2": 14.3, "resistivity_times_mean_free_path_along_worst_axis_1e-16_ohm_m2": 29.0}, "structure": {"cell": {"a": 3.092, "b": 22.497, "c": 3.27}, "sites": [["Ti", "4i", 0, 0.3864, 0], ["Ta", "2a", 0, 0, 0], ["Ta", "4j", 0, 0.1931, 0.5], ["B", "4i", 0, 0.2727, 0], ["B", "4j", 0, 0.0822, 0.5], ["B", "4j", 0, 0.4597, 0.5]], "relaxed_in": "r²SCAN", "starting_structure": "a calculated one from the Open Quantum Materials Database"}, "ground_state": {"method": "r²SCAN", "program": "dft", "energy_above_hull_meV_per_atom": 26, "magnetic_order": "none"}, "notes_on_the_results": {"notes": ["The plasma frequency is 4.56 eV along a, 3.39 along c and 3.12 along b, with a root mean square of 3.74. On their own k-mesh, these sums have 0.18 states per eV and atom at the Fermi level.", "The resistivity times λ is 14.3 × 10⁻¹⁶ Ω m² along a, 23.2 along c and 29.0 along b, with a harmonic mean of 20.4."]}, "run_times": {"this_property": ["r²SCAN single point with band energies, 5 runs (11 atoms, 560 k-points): from 8 s (bands at 128 k-points) to 14 s (bands at 818 k-points) on 16 vCPUs (AMD EPYC), summing to 55 s.", "BoltzTraP2, band interpolation and Boltzmann transport, 3 runs (11 atoms, 5 bands): from 5 s (128 irreducible k-points) to 5 s (818 irreducible k-points) on 4 vCPUs, summing to 15 s.", "Together these used 16 vCPU-minutes."]}}